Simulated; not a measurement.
{"formula": "Ta6Cr5Al", "space_group": "Immm", "property": "magnetic moments under pressure", "method": {"name": "r²SCAN, from cells of slightly less and more volume with the shape and atoms relaxed, at 0 K", "program": "dft", "known_error": "In our tests of r²SCAN on three strongly magnetic metals, the net moment's fall with pressure was within 12% of the measured one in two of them, but three times too small in YFe₂, and in 29 crystals whose d ln m/d ln V was 1 or more, another meta-GGA found no magnetic order in half, and typically differed by a factor of two in the rest."}, "notes": ["The values leave out spin–orbit coupling.", "The remaining notes are on the crystal's structure and ground state.", "r²SCAN puts the magnetic metals Cr, Fe and Co too low in energy beside many of their compounds, so one that has been made can seem unstable, most of all where that element is among its competing phases."], "caution": "The crystal's structure or ground state is in some doubt; see the notes after the results.", "structure": {"cell": {"a": 4.367, "b": 6.231, "c": 13.2}, "sites": [["Ta", "4g", 0, 0.2384, 0], ["Ta", "8l", 0, 0.2546, 0.3301], ["Cr", "2b", 0, 0.5, 0.5], ["Cr", "4i", 0, 0, 0.168], ["Cr", "4j", 0.5, 0, 0.3399], ["Al", "2c", 0.5, 0.5, 0]], "relaxed_in": "r²SCAN", "starting_structure": "a guess, made by putting other elements into a known structure and scaling its cell"}, "values": {"log_moment_slope_with_log_volume": null, "hydrostatic_bulk_modulus_GPa": 206}, "ground_state": {"method": "r²SCAN", "program": "dft", "energy_above_hull_meV_per_atom": 119, "magnetic_order": "antiferromagnetic", "kind_of_order_is_decided_in_this_method": false}, "notes_on_the_results": {"notes": ["With 2% less and more volume (steps of 0.02 in ln V), and the shape and atoms relaxed, in the same magnetic order, the pressure changes by +4.30 and −3.92 GPa, which is a bulk modulus of 206 GPa. Each 1% of volume changes a by 0.28%, b by 0.35% and c by 0.37%.", "The moments are lost when squeezed, so no slope is given. From the squeezed cell to the stretched one, the integral of the spin density's size is 0.000, 0.147 and 0.230 μB per atom.", "The remaining notes are on the crystal's structure and ground state.", "The magnetic order is undecided, since the lowest states are too close to rank with confidence. DFT often gives a metal weak moments that the real one lacks, so this one's may not be real."]}, "run_times": {"this_property": ["r²SCAN relaxation in a fixed cell, 7 runs (24 atoms, 252 k-points, spin-polarised): from 1.8 min (2 steps) to 3.5 min (4 steps) on 16 vCPUs (Intel Xeon), summing to 17 min."]}}